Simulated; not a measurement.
{"material": "amorphous Si₉₁Zr₉ oxynitride with 39% N", "nominal_atomic_percent": {"N": 24.41, "O": 38.18, "Si": 34.04, "Zr": 3.37}, "how_its_cells_were_made": "The learned potential PET-MAD-S 1.6 cooled 6 melts of about 98 atoms (starting temperature 3800 to 4300 K) at 85 to 95 K/ps, with its pressure corrected to DFT's, to 45% of their starting temperature, and then to 300 K in a few ps. VASP, in r²SCAN+rVV10 without spin, then relaxed each glass's atoms and volume at 0 K. Springs kept the hot anions from pairing. So fast a quench leaves more disorder than a real glass has, and the composition may really crystallise or unmix.", "cell": "Number 6 of 6. One cell's values scatter about the glass's.", "atoms_in_the_cell": {"N": 24, "O": 38, "Si": 33, "Zr": 4}, "structure": {"method": "A learned potential's quench, last relaxed in r²SCAN+rVV10 by our DFT code.", "cubic_cell_side_angstrom": 11.058, "positions_angstrom": {"N": [[11.04, 6.92, 6.86], [7.79, 10.54, 8.19], [3.69, 4.61, 7.85], [0.93, 4.54, 8.21], [9.98, 0.53, 9.39], [4.86, 6.72, 6.32], [2.27, 5.99, 5.95], [2.61, 0.06, 6.21], [3.23, 9.21, 10.8], [5.82, 9.07, 9.95], [4.98, 8.75, 1.88], [5.38, 3.22, 9.61], [9.46, 1.15, 1.04], [8.86, 1.88, 7.09], [9.64, 4.76, 6.52], [10.0, 2.23, 4.96], [0.91, 8.89, 5.73], [3.64, 7.46, 3.95], [2.94, 6.7, 1.5], [8.02, 10.07, 10.91], [2.12, 8.96, 2.04], [7.79, 1.64, 9.87], [1.3, 0.64, 4.07], [0.46, 2.28, 2.33]], "O": [[6.58, 8.88, 6.83], [8.42, 6.64, 1.43], [5.93, 5.77, 8.6], [7.32, 10.75, 2.3], [9.32, 3.73, 1.28], [2.25, 0.44, 1.22], [6.1, 6.54, 2.83], [2.14, 3.28, 6.04], [7.23, 5.02, 10.63], [7.47, 6.55, 6.18], [0.59, 10.09, 10.83], [1.0, 6.97, 3.86], [8.61, 6.04, 3.99], [8.21, 10.88, 5.54], [5.04, 2.27, 4.74], [8.16, 7.93, 9.29], [3.81, 4.08, 1.64], [0.06, 9.26, 8.41], [4.57, 5.57, 10.76], [9.89, 5.73, 9.19], [3.85, 1.7, 7.76], [6.13, 8.33, 4.49], [7.75, 3.91, 5.33], [6.62, 2.73, 0.93], [3.87, 7.46, 8.72], [1.64, 0.31, 8.76], [5.36, 0.78, 10.98], [2.58, 2.87, 9.58], [10.85, 0.02, 6.2], [9.82, 0.22, 3.43], [4.27, 4.85, 4.38], [8.02, 2.1, 3.0], [9.21, 8.8, 6.58], [0.17, 3.05, 10.67], [3.93, 10.11, 8.34], [3.22, 2.09, 3.11], [1.93, 4.96, 10.87], [7.12, 4.44, 2.59]], "Si": [[5.2, 7.83, 3.26], [8.57, 0.64, 2.47], [3.93, 3.08, 8.7], [1.08, 7.16, 5.53], [5.78, 4.87, 9.95], [9.08, 3.21, 6.05], [2.98, 0.24, 7.84], [1.93, 9.98, 0.67], [1.21, 10.57, 5.47], [10.75, 8.6, 6.99], [7.41, 9.38, 9.47], [10.61, 5.5, 7.75], [8.37, 5.43, 5.49], [2.19, 4.6, 7.0], [10.86, 1.49, 3.72], [1.33, 3.88, 9.82], [6.26, 2.04, 10.51], [4.52, 6.18, 7.91], [7.63, 6.03, 2.68], [10.48, 2.57, 0.97], [3.54, 8.28, 1.13], [8.86, 0.45, 10.71], [3.76, 6.21, 5.11], [4.24, 8.93, 9.4], [2.22, 7.48, 2.9], [8.54, 1.01, 8.49], [9.47, 0.82, 5.85], [7.92, 9.77, 6.72], [6.25, 7.59, 5.94], [1.92, 1.33, 2.52], [7.87, 3.21, 1.84], [3.29, 5.26, 0.69], [0.29, 10.61, 9.3]], "Zr": [[8.57, 6.44, 10.46], [3.19, 1.83, 5.24], [4.97, 3.51, 3.18], [6.09, 10.16, 0.76]]}}, "density": {"method": "The volume that VASP's r²SCAN+rVV10 gave after the learned potential's quench.", "known_error": "It was 4% from the measured density (root mean square) in 45 oxide glasses and dense films.", "g_per_cm3": 2.75}, "thermal_conductivity": {"method": "Calculated by the harmonic theory of Allen and Feldman, in r²SCAN+rVV10 without spin, by our plane-wave PAW DFT code. That relaxed the cell's atoms again at its volume, to 0.003 eV/Å, and found its force constants by perturbation theory, at 500 eV and Γ. They were interpolated to 4×4×4 wavevectors, with the long-ranged forces of the Born charges. A mode's diffusivity sums its couplings to the others by the heat flux, and we gave that sum's delta function a Gaussian's standard deviation of 1.6 meV, which is four spacings of the lower half of the modes. The modes have Bose–Einstein statistics, and the structure is frozen at every temperature. Anharmonicity, the long free paths of sound waves, any electrons' heat and a film's interfaces are left out.", "known_error": "It usually reads low, and it failed its check on films. For about 55 bulk oxide glasses at room temperature, it gave a median 0.8 of the measured value, and 0.65 to 1.1 for eight in ten. About a quarter of those were measured as diffusivities, which we multiplied by our own heat capacities. For 19 oxide and nitride films the median was 0.8 too, but that range was 0.5 to 1.6, and it predicted the changes between one laboratory's films no better than assuming none. In–Zn and In–Ga–Zn oxides read 0.45 to 0.75, and no oxide of Hf or Zr could be checked. Other temperatures are nearly unchecked, and the cold values can be much lower still, as Si₃N₄'s was at 100 K.", "at_300_k_w_per_m_k": 0.87, "along_x_y_and_z_at_300_k_w_per_m_k": [0.759, 0.885, 0.965], "by_temperature_w_per_m_k": {"100 K": 0.378, "150 K": 0.557, "200 K": 0.691, "250 K": 0.792, "300 K": 0.87, "400 K": 0.979, "500 K": 1.05, "600 K": 1.09}}, "dielectric_response": {"method": "Perturbation theory in r²SCAN+rVV10 by our DFT code, on a shifted 2×2×2 mesh, with the ions' part from the harmonic modes at Γ. One soft mode can dominate that part in a cell.", "known_error": "These weren't themselves checked against measurements. In 356 oxide cells both constants were a median 2% above those of a method in VASP, whose static constant erred by about 25% against measured oxides. That one was 1.6 to 1.8 times too high for five of nine films with much La or Zr, and only 0.4 to 0.6 of the four highest measured constants, those of Nb₂O₅, SrTa₂O₆, LaLuO₃ and a bismuth borate.", "electronic_dielectric_constant": 2.91, "static_dielectric_constant": 5.86, "mean_born_charges_e": {"N": -2.21, "O": -1.86, "Si": 3.23, "Zr": 4.21}}, "run_times": ["r²SCAN+rVV10 relaxation, perturbation theory with a field and Allen–Feldman sums in our DFT code (99 atoms): 404 s on 16 vCPUs (AMD EPYC)."]}